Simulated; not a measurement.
{"formula": "Ca3Mg2In3", "space_group": "Immm", "property": "relaxed structure and formation energy", "method": {"name": "r²SCAN", "program": "dft", "known_error": "On alloys and other crystals with few anions or none in our tests, it missed measured formation enthalpies by 0.05 eV per atom and volumes by 1.5% on average. Its competing phases and elements may have used any of our builds. Put on one zero, their energies agreed within 0.13 meV per atom in nine of ten, but about one magnetic run in fifty ended in another state."}, "notes": ["A learned potential took the relaxation's first steps, and DFT finished it. No distortion of lower symmetry was looked for, except any that an order of spins or orbitals brings, so the crystal may be unstable against one.", "The hull is built from a list of measured and predicted phases of these elements, in the same method. Most of those were relaxed by a learned potential and then loosely by DFT, which in a few left the potential's cell as it was.", "The states at the Fermi level are averaged over about 0.1 eV.", "A label such as Ca1 counts that element's sites, in the structure's order.", "The formation energy is relative to fcc Ca, hcp Mg and tetragonal In.", "Our list of phases has no other structure of this formula, so none was compared."], "structure": {"cell": {"a": 4.733, "b": 4.954, "c": 18.018}, "sites": [["Ca", "2a", 0, 0, 0], ["Ca", "4j", 0.5, 0, 0.3719], ["Mg", "4i", 0, 0, 0.2462], ["In", "2c", 0.5, 0.5, 0], ["In", "4j", 0.5, 0, 0.1432]], "relaxed_in": "r²SCAN", "before_relaxation": {"source": "a calculated one from the Alexandria database", "space_group": "Immm", "cell": {"a": 4.692, "b": 5, "c": 18.347}, "sites": [["Ca", "2a", 0, 0, 0], ["Ca", "4j", 0.5, 0, 0.3709], ["Mg", "4i", 0, 0, 0.2462], ["In", "2c", 0.5, 0.5, 0], ["In", "4j", 0.5, 0, 0.1427]]}}, "values": {"formation_energy_eV_per_atom": -0.39, "energy_above_hull_meV_per_atom": 71, "cohesive_energy_eV_per_atom": 2.5, "band_gap_eV": 0.0, "states_at_fermi_level_per_eV_per_atom": 0.35, "unenhanced_sommerfeld_coefficient_mJ_per_K2_per_mol_of_atoms": 0.84, "density_g_per_cm3": 4.03, "volume_Å3_per_atom": 26.41, "magnetic_order": "none", "dimensions_of_bonding": 3, "is_polar": false, "nearest_neighbours_Å": {"Mg–In": 3.01, "Ca–Mg": 3.27, "Ca–In": 3.31, "Ca–Ca": 3.39}, "neighbours": {"Ca1": "4 Ca at 3.39 Å and 8 In (4 at 3.43 and 4 at 3.50 Å) [cuboctahedron]", "Ca2": "4 Mg (2 at 3.27 and 2 at 3.28 Å), 6 In (2 at 3.31 and 4 at 3.44 Å) and 2 Ca at 3.39 Å [cuboctahedron]", "Mg": "4 In (2 at 3.01 and 2 at 3.18 Å), 4 Ca (2 at 3.27 and 2 at 3.28 Å) and 4 Mg at 3.43 Å [cuboctahedron]", "In1": "8 Ca (4 at 3.31 and 4 at 3.43 Å) and 4 In at 3.58 Å [cuboctahedron]", "In2": "4 Mg (2 at 3.01 and 2 at 3.18 Å), 6 Ca (4 at 3.44 and 2 at 3.50 Å) and 2 In at 3.58 Å [cuboctahedron]"}, "lowest_mixture_of_other_formulas": [{"formula": "CaMgIn", "space_group": "P-62m", "share_of_atoms": 0.75, "formation_energy_eV_per_atom": -0.419, "structure_is_from": "OQMD"}, {"formula": "CaIn", "space_group": "I4/mmm", "share_of_atoms": 0.25, "formation_energy_eV_per_atom": -0.586, "structure_is_from": "the Materials Project"}], "energy_above_that_mixture_meV_per_atom": 71}, "notes_on_the_results": {"notes": ["No moments survive from a start with parallel spins."]}, "run_times": {"relaxation_and_ground_state": ["The learned potential PET-MAD, first guess at the structure, which DFT may not use (8 atoms): 11 s on 4 vCPUs (AMD EPYC).", "r²SCAN single point, 4 runs (8 atoms): from 9 s (200 k-points, light settings) to 19 s (480 k-points) on 4 vCPUs (AMD EPYC), summing to 54 s.", "r²SCAN relaxation (8 atoms, 240 k-points, 6 steps): 9 s on 16 vCPUs (AMD EPYC).", "r²SCAN single point with band energies (8 atoms, 243 k-points, bands at 220 k-points): 7 s on 16 vCPUs (AMD EPYC).", "Together these used 8.6 vCPU-minutes."]}}